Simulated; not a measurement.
{"formula": "ZnSc2Se4", "space_group": "Fd-3m", "property": "Bader charges", "method": {"name": "r²SCAN, with Bader's analysis of the density", "program": "our DFT code", "known_error": "In our tests on over 100 crystals, our DFT code's and VASP's mean charges of an element differed by 0.01 e in the median, and by about 0.3 e at most, in perchlorates, where our DFT code's match a calculation with all the electrons."}, "notes": ["A Bader charge is not an oxidation state: in a salt it's usually smaller, and in an alloy it also counts how the atoms share the space.", "Our own script averages the atoms' charges, and gives any maximum of the density on a bond between two like atoms of a non-metal or metalloid to those atoms."], "values": {"mean_charges_e": {"Zn": 0.89, "Sc": 1.81, "Se": -1.13}, "mean_basin_volumes_Å3": {"Zn": 15.1, "Sc": 10.7, "Se": 32.5}}, "structure": {"origin_choice": 2, "cell": {"a": 10.999}, "sites": [["Zn", "8a", 0.125, 0.125, 0.125], ["Sc", "16d", 0.5, 0.5, 0.5], ["Se", "32e", 0.2545, 0.2545, 0.2545]], "relaxed_in": "r²SCAN", "starting_structure": "a calculated one from the Materials Project"}, "ground_state": {"method": "r²SCAN", "program": "our DFT code", "energy_above_hull_meV_per_atom": 14, "magnetic_order": "none"}, "notes_on_the_results": {"notes": ["The remaining notes are on the crystal's structure and ground state.", "At its size, the gap in r²SCAN is typically 20 to 40% too narrow, by our tests, and can be under half the real one."]}, "run_times": {"this_property": ["Our DFT code, r²SCAN single point with Bader charges (14 atoms, 5×5×5 k-mesh): 16 s on 4 vCPUs (AMD EPYC)."]}}